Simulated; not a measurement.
{"formula": "C14H9CuNO5", "space_group": "P2_1", "property": "surface energy and band edges", "of": {"face": "(1 1 0)", "terminations": ["H (out of CH), with H at 0.69 Å, C (out of C4O) at 1.00 Å, C (out of CH) at 1.39 Å, H at 1.77 Å, CH (out of CH4) at 2.00 Å and OH at 2.15 Å beneath it as cut", "3 H (out of CH4), with H (out of CH) at 0.59 Å, Cu at 0.72 Å, H at 0.81 Å, C3O (out of C4O) at 0.94 Å, 2 H at 1.15 Å, C at 1.39 Å, O at 1.52 Å, C2NH at 1.70 Å, C (out of CH) at 1.87 Å and C4O at 2.11 Å beneath it as cut"]}, "method": {"name": "r²SCAN+rVV10 on a slab", "program": "dft"}, "notes": ["The cut isn't flat, but goes round some atoms.", "The slab's two sides differ, so its energy and stress are their means, and any pair of numbers is in the order of the terminations.", "The slab is bare and stoichiometric. A learned potential (PET-OMat) chose its cut.", "The remaining notes are on the crystal's structure and ground state.", "r²SCAN binds monovalent Cu in oxides too weakly against divalent Cu and the metal, by about 0.1 eV for each Cu atom in our test against measurement. So it makes Cu₂O unstable against CuO and Cu, though the real one is stable.", "Without a U, the gap in r²SCAN+rVV10 of a compound with moments on an open d shell can be several times too narrow.", "r²SCAN+rVV10 can choose the wrong magnetic order, or give one to a crystal that really has none."], "caution": "Some of these results are doubtful; see the notes after them.", "values": {"mean_surface_energy_J_per_m2": null, "ionisation_energy_eV": null, "electron_affinity_eV": null}, "structure": {"cell": {"a": 8.053, "b": 5.285, "c": 13.422, "beta": 98.33}, "sites": [["N", "2a", 0.0916, 0.0047, 0.2306], ["H", "2a", -0.0179, 0.7266, 0.3062], ["H", "2a", 0.0454, 0.5309, 0.0346], ["H", "2a", 0.0561, 0.2339, 0.4104], ["H", "2a", 0.1425, 0.5993, 0.7348], ["H", "2a", 0.1772, 0.9656, 0.8537], ["H", "2a", 0.1735, 0.3325, 0.5845], ["H", "2a", 0.1836, 0.6502, 0.2764], ["H", "2a", 0.3402, 0.5432, 0.4305], ["H", "2a", 0.4446, 0.6349, 0.6103], ["Cu", "2a", 0.4519, 0.4124, 0.8669], ["C", "2a", 0.047, 0.6523, 0.7801], ["C", "2a", 0.0657, 0.8495, 0.847], ["C", "2a", 0.0578, 0.3844, 0.0916], ["C", "2a", 0.1089, 0.7982, 0.3046], ["C", "2a", 0.1419, 0.1005, 0.4526], ["C", "2a", 0.188, 0.8775, 0.4085], ["C", "2a", 0.1965, 0.2281, 0.098], ["C", "2a", 0.2055, 0.1556, 0.5517], ["C", "2a", 0.2213, 0.0372, 0.1736], ["C", "2a", 0.3009, 0.7142, 0.4651], ["C", "2a", 0.312, 0.987, 0.6099], ["C", "2a", 0.3092, 0.2459, 0.0205], ["C", "2a", 0.3605, 0.7655, 0.5654], ["C", "2a", 0.3749, 0.0434, 0.7187], ["O", "2a", 0.263, 0.388, 0.9455], ["O", "2a", 0.3302, 0.2624, 0.7487], ["O", "2a", 0.3447, 0.8911, 0.1932], ["O", "2a", 0.4411, 0.1152, 0.0247], ["O", "2a", 0.4587, 0.8853, 0.772]], "relaxed_in": "r²SCAN+rVV10", "starting_structure": "a measured one from the Crystallography Open Database", "slab": {"atoms": 300, "thickness_A": 22.0, "surface_cell": {"a": 9.63, "b": 13.42, "gamma": 97.0}}}, "ground_state": {"method": "r²SCAN+rVV10", "program": "dft", "energy_above_hull_meV_per_atom": 222, "magnetic_order": "ferromagnetic", "kind_of_order_is_decided_in_this_method": false}, "notes_on_the_results": {"notes": ["As cut, the slab has an electric field inside, from a polar cut or from charge that passes between its sides, and it wasn't relaxed. Another termination of this face needn't have one. Such a field tilts a slab's levels, and makes its energy depend on its thickness. So its figures are unreliable, and none is given as a value.", "The cut breaks 1.6 Cu–O (1.91 to 1.98 Å) bonds per nm², besides 0.8 Cu–O (2.65 Å) contacts, for the two new faces together.", "The remaining notes are on the crystal's structure and ground state.", "The magnetic order is undecided, since the lowest states are too close to rank with confidence."], "on_the_method": {"known_error": "None applies, since it gives no value."}}, "run_times": {"this_property": ["The learned potential PET-OMat, first guess at the structure, which DFT may not use (60 atoms): 46 s on 4 vCPUs (AMD EPYC).", "The learned potential PET-OMat, screening and relaxations of candidate slabs, 8 runs: from 10 s (at most 96 atoms) to 21 min (at most 200 atoms, 11 faces) on 16 vCPUs (AMD EPYC), summing to 49 min.", "r²SCAN+rVV10 relaxation in a fixed cell, 4 runs (8 k-points, spin-polarised, cell with vacuum): from 2.3 min (120 atoms, 9 steps) to 3.6 min (120 atoms, 16 steps) on 16 vCPUs (AMD EPYC), summing to 13 min.", "r²SCAN+rVV10 single point, 18 runs (spin-polarised): from 19 s (60 atoms, 30 k-points) to 15 min (180 atoms, 35 k-points, cell with vacuum) on 16 vCPUs (AMD EPYC), summing to 66 min.", "r²SCAN+rVV10 single point, 2 runs (300 atoms, 30 k-points, spin-polarised, cell with vacuum): 33 to 38 min each on 32 vCPUs (Intel Xeon).", "r²SCAN+rVV10 single point with band energies, 3 runs (spin-polarised): from 21 s (60 atoms, 18 k-points, bands at 1 k-point) to 4.4 min (180 atoms, 8 k-points, bands at 18 k-points, cell with vacuum) on 16 vCPUs (AMD EPYC), summing to 8.9 min.", "HSE06 single point with band energies (60 atoms, 18 k-points, bands at 3 k-points, spin-polarised): 76 s on 32 vCPUs (AMD EPYC).", "HSE06 single point, 2 runs (120 atoms, 3 k-points, spin-polarised, cell with vacuum): 3.0 to 3.1 min each on 16 vCPUs (AMD EPYC).", "Together these used 77 vCPU-hours.", "These runs were for 6 cuts of its faces together."]}}